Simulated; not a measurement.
{"material": "amorphous Si₀.₆Hf₀.₄O₁.₄₅N₀.₃₆ on monolayer WS₂", "family": "amorphous insulators on monolayer channels", "design": {"channel": "WS2", "host": "Si", "guest": "Hf", "share": 0.4, "nitrogen": 0.2}, "what": "one periodic stack of amorphous Si₀.₆Hf₀.₄O₁.₄₅N₀.₃₆ and monolayer WS₂, with two interfaces", "formula": "Hf17W12H8N16O66S24Si26", "method": "A stack is periodic, with one perfect trigonal prismatic sheet of 12 formula units between the two faces of a film of the insulator. The film was melted and quenched alone by the learned potential PET-MAD, with every mass set to 25 u, and four hydrogens on each face, which extra anions balance (two H₂O in an oxide). Restraints kept it within 21 Å, the anions apart, and each hydrogen on an anion near its face. That potential, with D3's dispersion, laid the sheet on the film and set the stack's height. Then r²SCAN+rVV10 relaxed its atoms for up to about eight steps at Γ, and r²SCAN at one other k-point lined up the sheet and the film's middle by the potentials at their atoms. The insulator's edges are medians over 6 cells of the glass alone, which PET-MAD quenched and r²SCAN relaxed. They are from PBE0 with 1/ε∞ of exact exchange, in one snapshot of PET-MAD's zero-point and 300 K vibrations. The sheet is cut from the 2H crystal, as r²SCAN+rVV10 relaxes that. Its edges are the free sheet's in HSE06, each moved as spin–orbit coupling moves r²SCAN's. The code is our DFT code, but for the crystal, the spin–orbit shifts and the glass's ε∞, which are VASP's.", "check_against_measurements": {"summary": "This method failed its check, against 20 barriers for holes by photoemission on MoS₂ and WS₂ of one or more layers. A change of insulator was 1.31 eV off (root mean square), where 0.5 was allowed and predicting no change gives 1.28. The values were 1.0 eV off, and the worst, one each of TiO₂ and ZnO, 2.5 eV. Three changes of channel on silica were 0.95 eV off, against 0.57. Six conduction edges by internal photoemission were from 0.4 eV too low to 1.4 eV too high. These figures are from before hydrogen was tethered to the anions in the melt. The channel's gap, which the barrier for electrons subtracts, is unchecked, as are the density, the permittivity and the bonds.", "properties": {}}, "caveats": ["The barriers rest on the dipoles of the film's faces, which the potential and the assumed amount of hydrogen set, and the standard errors leave that out. The potential feels no long-range field, and nothing keeps a film unpolarised. So a stack's barriers are for the film's middle, between faces whose own can differ by 2 eV. An insulator that is grown on a sheet may meet it quite differently, and its screening of the sheet's gap isn't included.", "A stack has a gap if r²SCAN gives it over 0.3 eV at its one k-point. The others are averaged in, and the mean is unsound if they are the majority.", "By our own rule, a cell is partly crystallised if its cations' strongest Bragg peak is over half a perfect crystal's. Glassy ones have 0.15 to 0.4 of it, and some lie between.", "The hybrid's gaps of these glasses can miss those of real films by about 2 eV either way. Silica's is 9.9 eV against a measured 8.9 (Afanas'ev and Stesmans, 2000).", "The quick quench leaves defects in some films, such as molecules of water, or silicon with under four anions."], "against_photoemission": "This very pair wasn't compared. In the check's SiO₂ on monolayer WS₂, the barrier for holes is 0.97 eV above one group's measured value. In the check's SiO₂ on multilayer WS₂, the insulator's conduction edge over the channel's valence edge is 0.59 eV above one group's measured value, and the barrier for holes is 0.85 eV above one group's measured value. Nitrogen moves the valence edge, and this design may miss by another amount.", "this_stack": {"electron_barrier_ev": 2.339, "hole_barrier_ev": 1.876, "r2scan_gap_at_one_k_point_ev": 1.782}, "mean_of_all_stacks": {"electron_barrier_ev": 1.906, "hole_barrier_ev": 2.307, "percent_with_a_gap": 93.75}, "partly_crystallised": false, "strongest_bragg_peak_of_the_cations": 0.191, "closest_pair_across_without_hydrogen": {"atoms": "S–O", "angstrom": 3.21}, "hydrogens_on_no_anion": 0, "oxygens_with_two_or_more_hydrogens": 0, "silicons_with_under_four_anions": 1, "quench_ps": 13.8, "structure_from_learned_potential": {"lattice_angstrom": [[10.97, 0.0, 0.0], [-5.485, 9.5, 0.0], [0.0, 0.0, 27.365]], "sites_fractional": [["W", 0.1708, 0.6878, 0.0566], ["S", 0.8375, 0.3532, 0.999], ["S", 0.8369, 0.3544, 0.1127], ["W", 0.338, 0.0209, 0.0561], ["S", 0.0061, 0.6895, 0.9999], ["S", 0.0028, 0.6876, 0.1129], ["W", 0.171, 0.1875, 0.0558], ["S", 0.8387, 0.8544, 0.9984], ["S", 0.8363, 0.8531, 0.1126], ["W", 0.3373, 0.5202, 0.0557], ["S", 0.004, 0.1873, 0.9986], ["S", 0.0037, 0.1868, 0.1129], ["W", 0.5039, 0.8535, 0.0559], ["S", 0.1693, 0.5209, 0.9992], ["S", 0.17, 0.5199, 0.113], ["W", 0.5033, 0.3533, 0.055], ["S", 0.1712, 0.0205, 0.999], ["S", 0.171, 0.0212, 0.1131], ["W", 0.6702, 0.6876, 0.0548], ["S", 0.3366, 0.3538, 0.9983], ["S", 0.3382, 0.3543, 0.1127], ["W", 0.8372, 0.0202, 0.0556], ["S", 0.5028, 0.687, 0.9983], ["S", 0.5043, 0.6867, 0.1126], ["W", 0.6703, 0.1865, 0.0558], ["S", 0.3365, 0.8533, 0.9992], ["S", 0.3377, 0.8543, 0.1133], ["W", 0.8378, 0.5207, 0.0554], ["S", 0.5042, 0.1864, 0.9985], ["S", 0.5047, 0.1887, 0.1128], ["W", 0.0043, 0.8549, 0.0561], ["S", 0.6718, 0.5206, 0.9979], ["S", 0.6701, 0.5211, 0.1107], ["W", 0.0033, 0.3529, 0.056], ["S", 0.6705, 0.0201, 0.9987], ["S", 0.6709, 0.0204, 0.1129], ["Si", 0.6346, 0.7783, 0.5223], ["Si", 0.7939, 0.2555, 0.5337], ["O", 0.9132, 0.2192, 0.85], ["Hf", 0.1654, 0.3728, 0.5109], ["O", 0.6984, 0.7456, 0.6449], ["N", 0.5653, 0.5747, 0.2966], ["O", 0.2241, 0.8445, 0.4696], ["Si", 0.424, 0.3967, 0.6978], ["O", 0.7356, 0.7233, 0.543], ["Hf", 0.8271, 0.6596, 0.4833], ["O", 0.4359, 0.6999, 0.6616], ["Hf", 0.0208, 0.5612, 0.5415], ["Si", 0.9317, 0.7009, 0.6991], ["Hf", 0.1583, 0.6616, 0.4297], ["O", 0.6521, 0.7231, 0.8091], ["Hf", 0.7, 0.3323, 0.69], ["O", 0.0544, 0.2741, 0.4527], ["O", 0.8571, 0.3914, 0.7476], ["N", 0.4667, 0.4271, 0.8221], ["O", 0.6134, 0.1794, 0.7468], ["O", 0.1863, 0.021, 0.2733], ["O", 0.9227, 0.9797, 0.2753], ["O", 0.6324, 0.5, 0.4835], ["Hf", 0.1905, 0.8773, 0.6109], ["Hf", 0.877, 0.073, 0.3295], ["N", 0.9122, 0.968, 0.8315], ["N", 0.4799, 0.4639, 0.4042], ["O", 0.3821, 0.9414, 0.7568], ["O", 0.7577, 0.3467, 0.8432], ["N", 0.6961, 0.4944, 0.2233], ["O", 0.6667, 0.3996, 0.3055], ["Si", 0.0103, 0.5347, 0.7616], ["O", 0.7971, 0.5521, 0.6781], ["O", 0.123, 0.4834, 0.756], ["O", 0.8582, 0.062, 0.4025], ["Si", 0.5537, 0.0666, 0.6014], ["O", 0.8122, 0.6976, 0.4025], ["O", 0.5993, 0.8025, 0.3773], ["Si", 0.5841, 0.3284, 0.57], ["Hf", 0.4071, 0.2512, 0.4058], ["O", 0.0295, 0.2706, 0.3254], ["O", 0.1919, 0.7333, 0.5638], ["O", 0.5178, 0.3229, 0.6977], ["O", 0.8837, 0.7875, 0.7337], ["Si", 0.8536, 0.5124, 0.853], ["Si", 0.9898, 0.1422, 0.8222], ["O", 0.9464, 0.5766, 0.4708], ["Hf", 0.7837, 0.2218, 0.7987], ["O", 0.5523, 0.9391, 0.4569], ["Si", 0.3376, 0.1534, 0.2907], ["N", 0.2866, 0.3135, 0.7374], ["O", 0.5312, 0.5619, 0.712], ["O", 0.5623, 0.2173, 0.3946], ["O", 0.576, 0.2247, 0.6156], ["O", 0.7281, 0.3618, 0.5394], ["O", 0.3605, 0.3948, 0.6441], ["Si", 0.8969, 0.2042, 0.4317], ["O", 0.0752, 0.7488, 0.3836], ["O", 0.2645, 0.1078, 0.4501], ["O", 0.42, 0.2941, 0.2574], ["O", 0.372, 0.1612, 0.7947], ["O", 0.9899, 0.5751, 0.8165], ["O", 0.8206, 0.2832, 0.6505], ["O", 0.9006, 0.4187, 0.3107], ["N", 0.9587, 0.3376, 0.5575], ["O", 0.5195, 0.7719, 0.5598], ["Si", 0.5022, 0.52, 0.4629], ["Si", 0.2223, 0.3646, 0.6138], ["O", 0.0033, 0.5529, 0.2152], ["N", 0.661, 0.0945, 0.5535], ["N", 0.7859, 0.1918, 0.4763], ["Hf", 0.7968, 0.8828, 0.7682], ["O", 0.3099, 0.1906, 0.3446], ["Si", 0.0228, 0.9188, 0.2919], ["Si", 0.5711, 0.4458, 0.2683], ["Si", 0.2655, 0.1519, 0.5668], ["O", 0.9117, 0.5526, 0.9081], ["Si", 0.0014, 0.391, 0.3477], ["N", 0.1717, 0.2443, 0.8272], ["Hf", 0.3504, 0.7196, 0.5972], ["N", 0.561, 0.6972, 0.4681], ["N", 0.6222, 0.8482, 0.726], ["O", 0.4006, 0.948, 0.583], ["O", 0.0059, 0.5312, 0.6176], ["Si", 0.3295, 0.2897, 0.7964], ["Si", 0.9801, 0.8159, 0.395], ["O", 0.7573, 0.5835, 0.8436], ["N", 0.4668, 0.0996, 0.2961], ["O", 0.0033, 0.9315, 0.353], ["O", 0.2541, 0.5086, 0.5821], ["Si", 0.6127, 0.5685, 0.823], ["Si", 0.6711, 0.0283, 0.497], ["Si", 0.4668, 0.0942, 0.7803], ["O", 0.965, 0.7555, 0.2798], ["O", 0.1592, 0.5493, 0.4929], ["N", 0.1869, 0.2489, 0.5674], ["Hf", 0.6861, 0.2489, 0.3391], ["O", 0.2798, 0.8065, 0.6578], ["O", 0.0082, 0.8751, 0.454], ["Si", 0.9685, 0.3688, 0.6219], ["Si", 0.5812, 0.7133, 0.6863], ["Si", 0.5163, 0.7937, 0.4276], ["O", 0.5613, 0.0837, 0.8286], ["O", 0.2584, 0.0803, 0.6197], ["O", 0.5766, 0.0204, 0.6551], ["O", 0.871, 0.301, 0.3892], ["O", 0.039, 0.6629, 0.7259], ["O", 0.9243, 0.6784, 0.5518], ["N", 0.9222, 0.139, 0.7622], ["O", 0.4297, 0.2392, 0.5452], ["Hf", 0.8756, 0.5526, 0.2629], ["Si", 0.1776, 0.9581, 0.4768], ["Hf", 0.7864, 0.6578, 0.6074], ["O", 0.1209, 0.5218, 0.3745], ["O", 0.1766, 0.9973, 0.5358], ["O", 0.749, 0.9391, 0.5083], ["Hf", 0.0981, 0.3065, 0.727], ["O", 0.9922, 0.7852, 0.6469], ["Hf", 0.4596, 0.879, 0.7026], ["N", 0.086, 0.3332, 0.6523], ["O", 0.3564, 0.4255, 0.491], ["O", 0.7224, 0.1021, 0.3121], ["O", 0.3537, 0.7203, 0.4156], ["Hf", 0.6153, 0.6319, 0.3626], ["O", 0.6229, 0.473, 0.5958], ["H", 0.0346, 0.501, 0.1961], ["H", 0.6941, 0.5439, 0.1924], ["H", 0.428, 0.0039, 0.3124], ["H", 0.499, 0.087, 0.2625], ["H", 0.909, 0.9197, 0.8632], ["H", 0.5576, 0.127, 0.859], ["H", 0.1961, 0.3112, 0.856], ["H", 0.9741, 0.5201, 0.9188]]}, "structure_after_r2scan": {"lattice_angstrom": [[10.97, 0.0, 0.0], [-5.485, 9.5, 0.0], [0.0, 0.0, 27.365]], "sites_fractional": [["W", 0.1561, 0.7919, 0.0493], ["S", 0.8225, 0.4581, 0.9918], ["S", 0.8224, 0.4579, 0.1065], ["W", 0.3225, 0.1253, 0.0491], ["S", 0.9896, 0.7924, 0.9922], ["S", 0.9892, 0.7916, 0.1068], ["W", 0.1558, 0.2918, 0.049], ["S", 0.8229, 0.9587, 0.9917], ["S", 0.8222, 0.9586, 0.1065], ["W", 0.3229, 0.6252, 0.0487], ["S", 0.9892, 0.2919, 0.9916], ["S", 0.9891, 0.2918, 0.1065], ["W", 0.4892, 0.9584, 0.0491], ["S", 0.1554, 0.6254, 0.9916], ["S", 0.1566, 0.625, 0.1062], ["W", 0.4892, 0.4583, 0.0489], ["S", 0.1556, 0.125, 0.9918], ["S", 0.156, 0.1255, 0.1066], ["W", 0.6561, 0.7921, 0.049], ["S", 0.3225, 0.458, 0.9915], ["S", 0.3227, 0.4587, 0.1062], ["W", 0.8226, 0.1252, 0.049], ["S", 0.4896, 0.7922, 0.9915], ["S", 0.489, 0.7915, 0.1063], ["W", 0.6556, 0.2918, 0.049], ["S", 0.3223, 0.9584, 0.9918], ["S", 0.3228, 0.9587, 0.1065], ["W", 0.8226, 0.6248, 0.0492], ["S", 0.489, 0.2915, 0.9916], ["S", 0.4893, 0.292, 0.1064], ["W", 0.9891, 0.9587, 0.0494], ["S", 0.6564, 0.6254, 0.9916], ["S", 0.6556, 0.6253, 0.1062], ["W", 0.9891, 0.4583, 0.0491], ["S", 0.6558, 0.1251, 0.9916], ["S", 0.6559, 0.1253, 0.1064], ["Si", 0.6383, 0.7459, 0.5252], ["Si", 0.7982, 0.2237, 0.5362], ["O", 0.9163, 0.183, 0.856], ["Hf", 0.1682, 0.3414, 0.5135], ["O", 0.6989, 0.7096, 0.6473], ["N", 0.5673, 0.5402, 0.2997], ["O", 0.2228, 0.8087, 0.4741], ["Si", 0.4275, 0.3639, 0.7001], ["O", 0.7361, 0.6874, 0.5461], ["Hf", 0.8297, 0.6271, 0.4859], ["O", 0.4377, 0.6649, 0.665], ["Hf", 0.0247, 0.531, 0.5447], ["Si", 0.9402, 0.6769, 0.7021], ["Hf", 0.1596, 0.6287, 0.4329], ["O", 0.6648, 0.6998, 0.8109], ["Hf", 0.7111, 0.3109, 0.6961], ["O", 0.0594, 0.2454, 0.4548], ["O", 0.8717, 0.3662, 0.7526], ["N", 0.4616, 0.406, 0.8219], ["O", 0.6255, 0.1622, 0.7534], ["O", 0.1906, 0.9879, 0.276], ["O", 0.9298, 0.9512, 0.2766], ["O", 0.6352, 0.4674, 0.4864], ["Hf", 0.197, 0.8479, 0.6134], ["Hf", 0.8833, 0.0431, 0.3313], ["N", 0.9197, 0.9348, 0.8336], ["N", 0.4856, 0.4318, 0.4064], ["O", 0.3948, 0.9192, 0.7599], ["O", 0.7835, 0.3392, 0.852], ["N", 0.6941, 0.4683, 0.2224], ["O", 0.671, 0.3653, 0.3026], ["Si", 0.0261, 0.5118, 0.7633], ["O", 0.8037, 0.527, 0.6833], ["O", 0.1385, 0.4605, 0.7569], ["O", 0.8642, 0.0319, 0.4044], ["Si", 0.5589, 0.0342, 0.6042], ["O", 0.815, 0.6673, 0.4056], ["O", 0.601, 0.7713, 0.3803], ["Si", 0.589, 0.2962, 0.5734], ["Hf", 0.4135, 0.2188, 0.408], ["O", 0.0339, 0.2415, 0.3273], ["O", 0.196, 0.7006, 0.5678], ["O", 0.5239, 0.2927, 0.6997], ["O", 0.8976, 0.7718, 0.7343], ["Si", 0.8533, 0.5055, 0.8413], ["Si", 0.9929, 0.1088, 0.826], ["O", 0.9478, 0.5431, 0.4736], ["Hf", 0.7932, 0.2046, 0.8082], ["O", 0.556, 0.9062, 0.4603], ["Si", 0.3426, 0.1209, 0.2925], ["N", 0.2874, 0.2776, 0.7384], ["O", 0.5354, 0.5295, 0.7174], ["O", 0.5717, 0.1913, 0.3953], ["O", 0.5807, 0.1912, 0.6182], ["O", 0.7311, 0.3291, 0.5416], ["O", 0.3684, 0.3705, 0.6463], ["Si", 0.9016, 0.1739, 0.4335], ["O", 0.0787, 0.7193, 0.3869], ["O", 0.2717, 0.0733, 0.452], ["O", 0.4205, 0.2607, 0.2586], ["O", 0.3793, 0.1359, 0.7987], ["O", 0.0091, 0.5572, 0.8181], ["O", 0.8238, 0.2543, 0.6557], ["O", 0.9045, 0.3903, 0.3122], ["N", 0.9621, 0.3063, 0.5609], ["O", 0.5252, 0.7424, 0.5629], ["Si", 0.5049, 0.4864, 0.4652], ["Si", 0.2268, 0.3361, 0.6169], ["O", 0.9968, 0.5226, 0.2139], ["N", 0.6661, 0.0625, 0.5561], ["N", 0.7915, 0.1599, 0.4788], ["Hf", 0.8062, 0.8619, 0.769], ["O", 0.3176, 0.1586, 0.3468], ["Si", 0.0262, 0.8864, 0.2937], ["Si", 0.5715, 0.4133, 0.2685], ["Si", 0.2702, 0.1228, 0.5699], ["O", 0.8687, 0.6062, 0.8869], ["Si", 0.0045, 0.3617, 0.3494], ["N", 0.1745, 0.2168, 0.8292], ["Hf", 0.356, 0.6892, 0.6005], ["N", 0.5625, 0.6636, 0.4712], ["N", 0.6253, 0.8154, 0.7281], ["O", 0.4053, 0.9173, 0.5854], ["O", 0.0038, 0.4995, 0.6207], ["Si", 0.3311, 0.2607, 0.7984], ["Si", 0.9827, 0.7858, 0.3978], ["O", 0.7498, 0.5211, 0.8018], ["N", 0.4723, 0.0679, 0.297], ["O", 0.0055, 0.8996, 0.355], ["O", 0.2575, 0.4789, 0.5846], ["Si", 0.6106, 0.5373, 0.8088], ["Si", 0.6771, 0.9965, 0.4997], ["Si", 0.4762, 0.0712, 0.7843], ["O", 0.9663, 0.7228, 0.2814], ["O", 0.1611, 0.5171, 0.4959], ["N", 0.1903, 0.2188, 0.5709], ["Hf", 0.6918, 0.2188, 0.3391], ["O", 0.2862, 0.777, 0.6605], ["O", 0.0118, 0.8462, 0.4567], ["Si", 0.9697, 0.3377, 0.6254], ["Si", 0.5841, 0.68, 0.6893], ["Si", 0.518, 0.7607, 0.4308], ["O", 0.5719, 0.0625, 0.8329], ["O", 0.2638, 0.0507, 0.6226], ["O", 0.5809, 0.9848, 0.6575], ["O", 0.8749, 0.2705, 0.391], ["O", 0.0496, 0.6388, 0.7277], ["O", 0.9297, 0.65, 0.5539], ["N", 0.926, 0.1112, 0.7665], ["O", 0.4345, 0.2106, 0.5485], ["Hf", 0.8723, 0.5199, 0.2631], ["Si", 0.1808, 0.9262, 0.4798], ["Hf", 0.7931, 0.6273, 0.6105], ["O", 0.1231, 0.4914, 0.3771], ["O", 0.1815, 0.9688, 0.5384], ["O", 0.7543, 0.9061, 0.5107], ["Hf", 0.1011, 0.2761, 0.7301], ["O", 0.9986, 0.7562, 0.6488], ["Hf", 0.4629, 0.847, 0.7058], ["N", 0.0901, 0.3049, 0.6553], ["O", 0.3579, 0.3912, 0.4927], ["O", 0.729, 0.0721, 0.3138], ["O", 0.3553, 0.6883, 0.419], ["Hf", 0.6176, 0.601, 0.3654], ["O", 0.6321, 0.4408, 0.6002], ["H", 0.054, 0.4866, 0.2014], ["H", 0.6897, 0.5209, 0.1925], ["H", 0.4354, 0.9726, 0.3136], ["H", 0.5045, 0.0555, 0.2633], ["H", 0.9124, 0.8785, 0.8641], ["H", 0.5459, 0.0651, 0.8664], ["H", 0.2011, 0.2918, 0.8554], ["H", 0.9398, 0.6221, 0.9104]]}, "definitions": "The barrier for holes is the channel's valence edge less the insulator's, and that for electrons is the insulator's conduction edge less the channel's. By our own rule, the glass's valence edge passes over one filled level for every 20 anions, which in oxides usually puts it 0.2 to 0.7 eV under the highest, and with nitrogen can put it further. Its conduction edge passes over up to as many empty levels that are spread over fewer than ten atoms.", "run_times": ["r²SCAN and HSE06 on the channel in our DFT code, 2 runs (3 to 12 atoms): 22 to 28 s each on 16 vCPUs (AMD EPYC, Intel Xeon).", "melt, quench and vibrations of the glass with PET-MAD, 6 runs (113 atoms): 1,573 to 2,464 s each on 4 vCPUs (AMD EPYC, Intel Xeon).", "r²SCAN relaxation of the glass in our DFT code, 6 runs (113 atoms): 252 to 396 s each on 16 vCPUs (AMD EPYC).", "levels of the glass in our DFT code, once with HSE06 and twice with dielectric-dependent PBE0, 6 runs (113 atoms): 564 to 727 s each on 16 vCPUs (AMD EPYC, Intel Xeon).", "melt and quench of the film with PET-MAD, 16 runs (133 atoms): 2,089 to 2,672 s each on 4 vCPUs (AMD EPYC).", "relaxation of the sheet on the film with PET-MAD and D3, 16 runs (169 atoms): 329 to 897 s each on 4 vCPUs (AMD EPYC).", "r²SCAN+rVV10 relaxation of the stack in our DFT code, 16 runs (169 atoms): 70 to 171 s each on 16 vCPUs (AMD EPYC, Intel Xeon)."]}